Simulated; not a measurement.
{"formula": "HfFe4Ag", "space_group": "F-43m", "property": "optical response and colour of a metal", "method": {"name": "r²SCAN", "program": "dft", "known_error": "In our tests on 21 metals, its reflectance near 633 nm missed the measured one by 4 percentage points in the median, but by 19 to 28 in copper, TiN and AuAl₂, and in an earlier test by 38 in VN."}, "notes": ["The spectrum is that of independent particles, without local fields or spin–orbit coupling. The free electrons' damping isn't calculated, but taken as 0.1 eV. The transitions between bands are smeared by 0.1 eV, and their lifetimes, which would smooth peaks and dips, are left out.", "A reflectance is a flat surface's at normal incidence, and the colour is that of its mirror reflection in daylight. They and ε are means over polarisations. The film is free-standing and has that mean ε, and the sunlight is AM1.5G. The sphere is far smaller than the wavelength, and a value for a range is a mean over photon energy. The dip is the lowest clear local minimum from 390 to 750 nm, and its place is only rough.", "These are the figures of the magnetic order that is given, and can change much with that order. The plasma energy and colour can be far off if the moments are false.", "The lowest plasmon is taken as the first energy at which ε₁ rises through zero with an ε₂ under 2, or under 5 if that zero is sharp. The strongest peak of energy loss can lie far higher. Over 8 eV ε₁ often grazes zero, so the plasmon can be many eV wide, and another zero could have counted. Its energy hasn't been tested against measurement.", "The remaining notes are on the crystal's structure and ground state.", "r²SCAN puts the magnetic metals Cr, Fe and Co too low in energy beside many of their compounds, so one that has been made can seem unstable, most of all where that element is among its competing phases.", "r²SCAN can give a metal moments that are too large, or that the real one lacks, and can choose the wrong order."], "values": {"unscreened_plasma_energy_of_free_electrons_eV": 3.54, "lowest_plasmon_eV": 13.45, "interband_onset_eV": null, "reflectance_percent": {"450 nm": 51, "550 nm": 57, "633 nm": 60, "650 nm": 61}, "permittivity_at_633_nm": {"ε1": -6.0, "ε2": 21}, "dip_in_reflectance": {"wavelength_nm": 420, "reflectance_percent": 47}, "interband_ε2": {"0.5 eV": 55, "0.75 eV": 85, "1 eV": 52, "1.25 eV": 40, "1.5 eV": 34, "2 eV": 20, "3 eV": 13, "5 eV": 8.7}, "plasmonic_quality_−ε1/ε2_at_633_nm": 0.29, "colour_CIELAB": {"L*": 81, "a*": 0, "b*": 6, "C*": 6}, "sunlight_absorbed_by_an_opaque_piece_percent": 37, "daylight_through_a_10_nm_film_percent": 23, "absorption_of_a_small_sphere_in_water_um2_per_um3": {"400 to 700 nm": 17, "700 to 1350 nm": 4.0}, "mean_interband_ε2_from_800_to_2500_nm": 56}, "structure": {"cell": {"a": 6.966}, "sites": [["Hf", "4a", 0, 0, 0], ["Fe", "16e", 0.6263, 0.6263, 0.6263], ["Ag", "4c", 0.25, 0.25, 0.25]], "relaxed_in": "r²SCAN", "starting_structure": "a calculated one from the Alexandria database"}, "ground_state": {"method": "r²SCAN", "program": "dft", "energy_above_hull_meV_per_atom": 131, "magnetic_order": "ferrimagnetic"}, "notes_on_the_results": {"notes": ["The mean ε₁ first rises through zero at 0.40 eV, but with an ε₂ of 64 that is too damped to count as a plasmon. The lowest zero that is sharp, or has little loss, is the plasmon at 13.45 eV.", "Up to 8 eV, the mean ε₂ of the transitions between bands has a local peak of 86 at 0.7 eV. It is already over 1 at 0.3 eV, the lowest energy that is looked at, so no onset is given. A clear window, in which it stays under 1 just above the plasmon, is looked for only where the plasmon lies under 5 eV.", "The absorption of a small sphere of it in water has no strong, clear peak between 0.5 and 5 eV, but rises to 61 μm² per μm³ by 5 eV. The sphere's plasmon needs ε₁ near −3.5 and a small ε₂."]}, "run_times": {"this_property": ["r²SCAN single point with independent-particle optics (6 atoms, 1,024 k-points, 112 bands, k·p interpolation between the k-points, spin-polarised): 54 s on 4 vCPUs (AMD EPYC)."]}}